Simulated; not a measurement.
{"formula": "Sc3TiAs4", "space_group": "Cmmm", "property": "plasma frequency and Fermi velocity", "method": {"name": "r²SCAN", "program": "The DFT code and BoltzTraP2 26.3.1", "known_error": "In our tests on 28 metals, its plasma frequencies missed the measured ones by 13% in the median and were mostly too high, most of all in the magnets Fe and FeSn, at 1.7 and 2.6 times the measured."}, "notes": ["BoltzTraP2 interpolated the bands from 553 irreducible k-points. The sums over the Fermi surface are at 300 K, without spin–orbit coupling. The plasma frequency is Drude's, unscreened. All electrons are taken to have one mean free path λ, which isn't calculated. Correlations that make electrons heavier are left out."], "structure": {"cell": {"a": 7.645, "b": 10.766, "c": 3.804}, "sites": [["Sc", "2a", 0, 0, 0], ["Sc", "4f", 0.25, 0.25, 0.5], ["Ti", "2b", 0.5, 0, 0], ["As", "4h", 0.2592, 0, 0.5], ["As", "4i", 0, 0.2548, 0]], "relaxed_in": "r²SCAN", "starting_structure": "a calculated one from the Alexandria database"}, "values": {"plasma_frequency_eV": 3.62, "rms_fermi_velocity_1e5_m_per_s": 5.59, "resistivity_times_mean_free_path_1e-16_ohm_m2": 21.4, "lowest_plasma_frequency_eV": 3.43, "highest_plasma_frequency_eV": 3.73, "resistivity_times_mean_free_path_along_best_axis_1e-16_ohm_m2": 20.4, "resistivity_times_mean_free_path_along_worst_axis_1e-16_ohm_m2": 22.8}, "ground_state": {"method": "r²SCAN", "program": "dft", "energy_above_hull_meV_per_atom": 32, "magnetic_order": "none"}, "notes_on_the_results": {"notes": ["The plasma frequency is 3.73 eV along b, 3.70 along c and 3.43 along a, with a root mean square of 3.62. On their own k-mesh, these sums have 0.31 states per eV and atom at the Fermi level.", "The resistivity times λ is 20.4 × 10⁻¹⁶ Ω m² along c, 21.2 along b and 22.8 along a, with a harmonic mean of 21.4."]}, "run_times": {"this_property": ["r²SCAN single point with band energies (8 atoms, 250 k-points, bands at 88 k-points): 15 s on 4 vCPUs (AMD EPYC).", "r²SCAN single point with band energies, 4 runs (8 atoms, 250 k-points): from 8 s (bands at 230 k-points) to 13 s (bands at 553 k-points) on 16 vCPUs (AMD EPYC), summing to 42 s.", "BoltzTraP2, band interpolation and Boltzmann transport, 3 runs (8 atoms, 6 bands): from 3 s (88 irreducible k-points) to 5 s (553 irreducible k-points) on 4 vCPUs (AMD EPYC), summing to 12 s.", "Together these used 13 vCPU-minutes."]}}